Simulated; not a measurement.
{"formula": "Cs7Au5O2", "space_group": "Immm", "property": "electronic permittivity and Born charges", "method": {"name": "HSE06 perturbation theory, with the ions held, on the structure from r²SCAN", "program": "dft", "known_error": "In our tests of HSE06 on 19 crystals without moments, the electronic permittivity was typically 2% from the measured one, and at worst 35% too low."}, "notes": ["The indices and the reflectance, at normal incidence, hold well below the gap and above the vibrations, and the polarisability is by Clausius and Mossotti's relation. A single permittivity is a mean over directions, and the single index and the reflectance follow from the mean electronic permittivity. The principal indices are listed lowest first, and the birefringence is their spread.", "Tensors have x along a and y in the plane of a and b, and a Born tensor is that of the atom at its site's listed position, with a row for each direction of the field. An element's sites are numbered in the structure's order.", "The structure's stability wasn't tested in HSE06.", "The values leave out spin–orbit coupling.", "The remaining notes are on the crystal's structure and ground state.", "In an intermetallic compound, boride, carbide or silicide of a transition metal, the gap in r²SCAN can be too wide as well as too narrow.", "With spin–orbit coupling a gap in r²SCAN is usually too narrow, so it needn't be nearer the real one than the gap without."], "caution": "Some of these results are doubtful; see the notes after them.", "values": {"electronic_permittivity": 4.15, "refractive_index": 2.04, "principal_refractive_indices": [2.014, 2.034, 2.067], "birefringence": 0.053, "reflectance_below_the_gap": 0.117, "electronic_polarisability_Å3_per_formula_unit": 61.4, "electronic_permittivity_tensor": [[4.14, 0, 0], [0, 4.06, 0], [0, 0, 4.27]], "born_charges_e": [{"site": "Cs1", "mean": 1.46, "tensor": [[1.13, 0, 0], [0, 2.16, 0], [0, 0, 1.09]]}, {"site": "Cs2", "mean": 1.27, "tensor": [[1.64, 0, 0], [0, 1.06, 0], [0, 0, 1.11]]}, {"site": "Cs3", "mean": 1.25, "tensor": [[1.11, 0, 0], [0, 1.11, -0.2], [0, -0.08, 1.51]]}, {"site": "Au1", "mean": 0.01, "tensor": [[-0.99, 0, 0], [0, 2.11, 0], [0, 0, -1.09]]}, {"site": "Au2", "mean": -1.1, "tensor": [[-1.15, 0, 0], [0, -1.15, 0], [0, 0, -1.0]]}, {"site": "Au3", "mean": -1.17, "tensor": [[-1.18, 0, 0], [0, -1.21, 0], [0, 0, -1.13]]}, {"site": "O", "mean": -2.22, "tensor": [[-1.61, 0, 0], [0, -3.06, 0], [0, 0, -2.0]]}]}, "structure": {"cell": {"a": 6.03, "b": 9.663, "c": 17.235}, "sites": [["Cs", "2a", 0, 0, 0], ["Cs", "4h", 0, 0.2093, 0.5], ["Cs", "8l", 0, 0.2801, 0.1687], ["Au", "2d", 0.5, 0, 0.5], ["Au", "4i", 0, 0, 0.3133], ["Au", "4j", 0.5, 0, 0.1467], ["O", "4g", 0, 0.2918, 0]], "relaxed_in": "r²SCAN", "starting_structure": "a measured one from the Crystallography Open Database"}, "ground_state": {"method": "r²SCAN", "program": "dft", "energy_above_hull_meV_per_atom": 0, "magnetic_order": "none"}, "notes_on_the_results": {"notes": ["Those differ slightly, which adds to the error of any difference between the runs, and can by itself fail a check.", "The field's k-mesh was a little too coarse. So HSE06's response is corrected by two thirds of the change that r²SCAN shows from that mesh to a converged one, since HSE06's electronic permittivity changed by about that share in our tests. Uncorrected, the mean electronic permittivity is 4.11.", "Where the gap without exact exchange is narrow or closed, as it is here, HSE06's electronic permittivity can be far off."]}, "run_times": {"this_property": ["HSE06 single point (14 atoms, 16 k-points): 30 s on 16 vCPUs (Intel Xeon).", "HSE06 DFPT permittivity and Born charges with their ground state (14 atoms, 16 k-points): 26 min on 32 vCPUs (Intel Xeon).", "r²SCAN DFPT permittivity and Born charges with their ground state (14 atoms, 16 k-points): 87 s on 16 vCPUs (AMD EPYC).", "r²SCAN DFPT permittivity and Born charges with their ground state (14 atoms, 48 k-points, further k-points of its own for the field's response): 59 s on 16 vCPUs (AMD EPYC).", "Together these used 15 vCPU-hours."]}}